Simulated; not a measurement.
{"formula": "Sb2O3", "space_group": "Pccn", "property": "doping limits", "method": {"name": "r²SCAN supercells of the charged native defects, at one k-point, corrected for their size, and set against HSE06's band edges", "program": "VASP 6.6.1, with our DFT code for the band edges and the permittivity, and pydefect 0.10.1 for the correction", "known_error": "Where two crystals' limits differed by 0.75 eV or more, the one with the lower value had reached the higher measured carrier density in 26 of 26 p-type pairs, mostly against three oxides, and 36 of 47 n-type ones, and in wide gaps the limits can be too hopeful by 0.7 eV or more."}, "notes": ["A limit is the Fermi level at which the first of these native defects costs nothing, and says nothing of whether a dopant dissolves or is shallow.", "The remaining notes are on the crystal's structure and ground state.", "The gap in r²SCAN is typically 20 to 30% too narrow, by our tests."], "caution": "Some of these results are doubtful; see the notes after them.", "values": {"host_band_gap_eV": 3.19, "p_type_limit_above_valence_band_eV": 1.24, "n_type_limit_below_conduction_band_eV": 0.93, "growth_for_these_limits": "the best for each doping"}, "structure": {"cell": {"a": 5.029, "b": 12.519, "c": 5.438}, "sites": [["Sb", "8e", 0.0465, 0.1274, 0.1786], ["O", "4c", 0.25, 0.25, 0.0247], ["O", "8e", 0.152, 0.0592, 0.8567]], "relaxed_in": "r²SCAN", "starting_structure": "a measured one from the Crystallography Open Database"}, "ground_state": {"method": "r²SCAN", "program": "our DFT code", "energy_above_hull_meV_per_atom": 0, "magnetic_order": "none"}, "notes_on_the_results": {"notes": ["The limits are from vacancies of Sb and O; interstitial Sb and O; the antisites O on Sb and Sb on O. Net charges are in brackets, with any spin. With its electrons paired, each is taken at its usual charges, or, if it has none, at growing charges of both signs, up to one that is too great for it, and beyond 4 only as far as its ions' full charges lead. Unpaired electrons are tried where one of those states has a level for them. A listed state needn't be the defect's stable one anywhere in the gap, and at a high charge may include carriers that the host traps beside it. The supercell has 80 atoms, and its images lie 10.9 Å apart. There, at one mean-value k-point, away from Γ, VASP relaxed 56 defect structures with PBEsol, and then, with r²SCAN, each defect's best at each charge that it held. A relaxation stops, often at its first step in the second functional, once it is predicted to gain under 4 meV more in the first or 8 meV in the second, and that gain is counted. One that runs out of steps may have up to 50 meV left. The size correction (after Kumagai and Oba) uses a static permittivity taken as 13 to over 200 by axis. In our DFT code's perturbation theory with r²SCAN a polar vibration is too near zero in frequency to fix the permittivity, and that vibration is taken as real and very soft.", "Aligned by the mean electrostatic potential, HSE06's valence-band top lies 0.38 eV below r²SCAN's, and its conduction-band bottom 0.20 eV above r²SCAN's, whose gap is 2.61 eV with the supercell's settings. These values leave out spin–orbit coupling, which hardly changes the ground state's gap. The chemical potentials are bounded by the crystal's competing phases, calculated in our DFT code with r²SCAN at 0 K, and by O₂ at 1000 K and 1 bar, with free energies from CODATA and the NIST-JANAF tables. Any lower form of its own formula is ignored.", "p-type limit: 1.24 eV, counted from the valence-band top into the gap. With the Fermi level there, the O vacancy (2+) costs nothing. This is in the growth that favours p-type doping most, with chemical potentials, counted from the elements at 0 K, of −0.55 eV for Sb and −1.97 eV for O, in equilibrium with solid SbO₂ from the Materials Project.", "In that growth, with the Fermi level at the valence-band top, the formation energies, in the order in which the donors would pin it, are −2.48 eV for the O vacancy (2+), −4.06 eV for Sb on O (5+), −3.49 eV for interstitial Sb (5+), −1.95 eV for interstitial Sb (3+), −2.40 eV for Sb on O (4+, spin 1/2), −2.39 eV for interstitial Sb (4+, spin 1/2), −1.36 eV for Sb on O (3+), 0.19 eV for the O vacancy (+, spin 1/2), 0.71 eV for interstitial Sb (2+, spin 1/2), 0.85 eV for Sb on O (2+, spin 1/2), 6.20 eV for O on Sb (3+), 2.22 eV for Sb on O (+), 5.71 eV for O on Sb (2+, spin 1/2) and 6.26 eV for O on Sb (+). Where a defect costs more at a greater charge, by these energies it never takes that charge with the Fermi level in the gap. For a lower form of O on Sb (+) there is only a rough estimate from PBEsol, by which it would pin the Fermi level later. Around the O vacancy (2+), its 2 nearest Sb (at first 2.03 Å away) move about 0.5 Å outwards.", "n-type limit: 0.93 eV, counted from the conduction-band bottom into the gap. With the Fermi level there, O on Sb (5−) and the Sb vacancy (3−) cost nothing. This is in the growth that favours n-type doping most, with chemical potentials, counted from the elements at 0 K, of 0.00 eV for Sb and −2.34 eV for O, in equilibrium with elemental Sb.", "In that growth, with the Fermi level at the conduction-band bottom, the formation energies, in the order in which the acceptors would pin it, are −4.66 eV for O on Sb (5−), −2.79 eV for the Sb vacancy (3−), −1.66 eV for interstitial O (2−), −2.11 eV for O on Sb (4−, spin 1/2), −0.14 eV for Sb on O (3−), 0.67 eV for O on Sb (3−), 0.23 eV for interstitial O (−, spin 1/2), 0.96 eV for Sb on O (2−, spin 1/2), 1.56 eV for Sb on O (−), 3.21 eV for O on Sb (2−, spin 1/2) and 6.15 eV for O on Sb (−). For a lower form of O on Sb (3−) there is only a rough estimate from PBEsol, by which it would pin the Fermi level later. O on Sb (5−) has 2 Sb at 1.98 to 2.03 Å, where Sb had 3 O at 1.99 to 2.03 Å (of which 3 O are now 3.55 to 4.69 Å away), and lies 2.5 Å off the site.", "HSE06 often falls short in a gap this wide. DD-RSH-CAM, a hybrid whose exact exchange follows the crystal's screening in r²SCAN, puts the band edges 3.9 eV apart, by our DFT code and without spin–orbit coupling. In oxides that is often 0.5 eV or more too wide. With its edges in place of HSE06's, the same defects would give a p-type limit of 1.66 eV and an n-type limit of 1.17 eV. In our tests on four oxides and nitrides, published n-type limits lay within about 0.2 eV of DD-RSH-CAM's, and three p-type ones between the two hybrids'.", "A hole or an electron in a wide orbital that is made of a band's own states is taken to move with that band's edge from r²SCAN to HSE06. The formation energies above include that change, which is 0.75 eV for O on Sb (3+).", "Another form of this crystal is 2 meV per atom lower, so this one may be unstable to a distortion that this supercell can't hold."]}, "run_times": {"this_property": ["Our DFT code, r²SCAN single point, 2 runs (20 atoms): 15 s (36 k-points) and 28 s (120 k-points) on 4 vCPUs (AMD EPYC).", "Our DFT code, HSE06 single point (20 atoms, 36 k-points): 77 s on 16 vCPUs (AMD EPYC).", "Our DFT code, r²SCAN single point with band energies (20 atoms, 64 k-points, bands at 4 k-points): 23 s on 4 vCPUs (AMD EPYC).", "Our DFT code, r²SCAN DFPT Γ-point phonons, permittivity and Born charges with their ground state (20 atoms, 48 k-points, further k-points of its own for the field's response): 67 s on 16 vCPUs (AMD EPYC).", "Our DFT code, r²SCAN DFPT Γ-point phonons with their ground state (20 atoms, 160 k-points): 1.9 min on 16 vCPUs (AMD EPYC).", "pydefect, finite-size charge corrections, 81 runs: 3 to 5 s each on 4 vCPUs, summing to 4.2 min.", "Our DFT code, r²SCAN DFPT permittivity and Born charges with their ground state (20 atoms, 48 k-points, further k-points of its own for the field's response): 29 s on 16 vCPUs (AMD EPYC).", "Our DFT code, RPA@r²SCAN dielectric matrix at one q-point with its ground state (20 atoms, 4 k-points, 1,428 empty bands, 150 eV screening cutoff): 82 s on 16 vCPUs (AMD EPYC).", "Our DFT code, DD-RSH-CAM single point (20 atoms, 36 k-points): 1.9 min on 16 vCPUs (AMD EPYC).", "Its runs, timed or not, include those on the perfect crystal, and any on an element, but not those behind its hull of competing phases."]}}